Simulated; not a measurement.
{"formula": "CaZn(SO4)2", "space_group": "C2/m", "property": "relaxed structure and formation energy", "method": {"name": "r²SCAN", "program": "dft", "known_error": "On oxides and halides in our tests, it missed measured formation enthalpies by 0.07 eV per atom and volumes by 1% on average. Its competing phases and elements may have used one too. Put on one zero, their energies agreed within 0.13 meV per atom in nine of ten, but about one magnetic run in fifty ended in another state."}, "notes": ["A learned potential took the relaxation's first steps, and DFT finished it. No distortion of lower symmetry was looked for, except any that an order of spins or orbitals brings, so the crystal may be unstable against one.", "The hull is built from a list of measured and predicted phases of these elements, in the same method. Most of those were relaxed by a learned potential and then loosely by DFT, which in a few left the potential's cell as it was.", "A label such as O1 counts that element's sites, in the structure's order.", "Through its 6 O, Ca shares edges with 2 Zn, and corners with 6 S. Through its 6 O, Zn shares edges with 2 Ca, and corners with 6 S. Through its 4 O, S shares corners with 3 Ca and 3 Zn.", "Our list of phases has no other structure of this formula, so none was compared.", "The gap in r²SCAN is typically 20 to 30% too narrow, by our tests."], "values": {"formation_energy_eV_per_atom": -1.963, "energy_above_hull_meV_per_atom": 16, "cohesive_energy_eV_per_atom": 4.65, "band_gap_eV": 5.78, "gap_is_direct": false, "least_direct_gap_eV": 5.95, "density_g_per_cm3": 3.34, "volume_Å3_per_atom": 12.32, "magnetic_order": "none", "dimensions_of_bonding": 3, "is_polar": false, "nearest_neighbours_Å": {"S–O": 1.46, "Zn–O": 2.0, "Ca–O": 2.36}, "neighbours": {"Ca": "6 O (2 at 2.36 and 4 at 2.41 Å) [CaO₆ octahedron, angles 72 to 108°; 4 more O at 3.20 Å]", "Zn": "6 O (2 at 2.00 and 4 at 2.14 Å) [ZnO₆ octahedron, angles 82 to 98°]", "S": "4 O (1 at 1.46, 1 at 1.47 and 2 at 1.50 Å)", "O1": "1 S at 1.46 Å and 1 Zn at 2.00 Å (S–O–Zn 139°)", "O2": "1 S at 1.47 Å and 1 Ca at 2.36 Å", "O3": "1 S at 1.50 Å, 1 Zn at 2.14 Å (S–O–Zn 129°) and 1 Ca at 2.41 Å"}, "shortest_distances_of_other_pairs_Å": {"Ca–Zn": 3.53}, "lowest_mixture_of_other_formulas": [{"formula": "CaSO4", "space_group": "Cmcm", "share_of_atoms": 0.5, "formation_energy_eV_per_atom": -2.392, "structure_is_from": "the Materials Project"}, {"formula": "ZnSO4", "space_group": "Cmcm", "share_of_atoms": 0.5, "formation_energy_eV_per_atom": -1.568, "structure_is_by_analogy": true}], "energy_above_that_mixture_meV_per_atom": 16}, "structure": {"cell": {"a": 7.987, "b": 5.249, "c": 7.062, "beta": 92.79}, "sites": [["Ca", "2a", 0, 0, 0], ["Zn", "2c", 0, 0, 0.5], ["S", "4i", 0.3626, 0, 0.7288], ["O", "4i", 0.2468, 0, 0.5628], ["O", "4i", 0.2806, 0, 0.9106], ["O", "8j", 0.0287, 0.2682, 0.276]], "relaxed_in": "r²SCAN", "before_relaxation": {"source": "a calculated one, made by putting other elements into a structure from the Materials Project or the Crystallography Open Database and relaxing it with the learned potential PET-OMat", "space_group": "C2/m", "cell": {"a": 8.151, "b": 5.307, "c": 7.17, "beta": 92.8}, "sites": [["Ca", "2a", 0, 0, 0], ["Zn", "2c", 0, 0, 0.5], ["S", "4i", 0.3571, 0, 0.7312], ["O", "4i", 0.2433, 0, 0.5658], ["O", "4i", 0.275, 0, 0.9106], ["O", "8j", 0.0355, 0.269, 0.2731]]}}, "notes_on_the_results": {"notes": ["The formation energy is relative to fcc Ca, hcp Zn, orthorhombic S₈ and O₂ molecules.", "The ZnSO₄ in the mixture lies 2 meV per atom below a measured form, which is in space group Pnma (COD 9009831).", "No moments survive from a start with parallel spins.", "The band gap is indirect, from the zone-boundary point k = (1, 0, 0) to Γ. The least direct gap lies at Γ. Here k is in the reciprocal axes of the conventional cell."]}, "run_times": {"relaxation_and_ground_state": ["The learned potential PET-MAD, first guess at the structure, which DFT may not use (12 atoms): 12 s on 4 vCPUs (AMD EPYC).", "r²SCAN single point, 2 runs (12 atoms): 8 s (60 k-points, spin-polarised) and 13 s (288 k-points) on 4 vCPUs (Intel Xeon 6975P-C).", "r²SCAN relaxation (12 atoms, 60 k-points, 7 steps): 9 s on 4 vCPUs (Intel Xeon 6975P-C).", "r²SCAN single point with band energies (12 atoms, 60 k-points, bands at 125 k-points): 6 s on 16 vCPUs (AMD EPYC).", "r²SCAN single point with band energies (12 atoms, 60 k-points, bands at 10 k-points): 8 s on 4 vCPUs (AMD EPYC).", "Together these used 4.9 vCPU-minutes."]}}